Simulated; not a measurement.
{"formula": "RbSbB2O6", "space_group": "Pmn2_1", "property": "electronic permittivity and Born charges", "method": {"name": "HSE06 perturbation theory, with the ions held, on the structure from r²SCAN", "program": "dft", "known_error": "In our tests of HSE06 on 19 crystals without moments, the electronic permittivity was typically 2% from the measured one, and at worst 35% too low."}, "notes": ["The indices and the reflectance, at normal incidence, hold well below the gap and above the vibrations, and the polarisability is by Clausius and Mossotti's relation. A single permittivity is a mean over directions, and the single index and the reflectance follow from the mean electronic permittivity. The principal indices are listed lowest first, and the birefringence is their spread.", "Tensors have x along a and y in the plane of a and b, and a Born tensor is that of the atom at its site's listed position, with a row for each direction of the field. An element's sites are numbered in the structure's order.", "The values leave out spin–orbit coupling.", "The remaining notes are on the crystal's structure and ground state.", "The gap in r²SCAN is typically 20 to 30% too narrow, by our tests."], "caution": "Some of these results are doubtful; see the notes after them.", "values": {"electronic_permittivity": 2.7, "refractive_index": 1.64, "principal_refractive_indices": [1.604, 1.661, 1.668], "birefringence": 0.064, "reflectance_below_the_gap": 0.059, "electronic_polarisability_Å3_per_formula_unit": 11.5, "electronic_permittivity_tensor": [[2.76, 0, 0], [0, 2.57, 0], [0, 0, 2.78]], "born_charges_e": [{"site": "Rb", "mean": 1.27, "tensor": [[1.35, 0, 0], [0, 1.22, 0.09], [0, 0.04, 1.25]]}, {"site": "Sb", "mean": 5.14, "tensor": [[4.72, 0, 0], [0, 5.56, 0.01], [0, 0.09, 5.15]]}, {"site": "B", "mean": 2.25, "tensor": [[3.02, 0.58, 0.39], [0.19, 1.02, 0.48], [0.37, 0.99, 2.7]]}, {"site": "O1", "mean": -1.59, "tensor": [[-2.74, 0, 0], [0, -0.69, -0.1], [0, -0.22, -1.34]]}, {"site": "O2", "mean": -1.96, "tensor": [[-1.19, 0, 0], [0, -3.42, 0.02], [0, 0, -1.27]]}, {"site": "O3", "mean": -1.94, "tensor": [[-2.57, -0.52, 1.1], [-0.26, -1.16, 0.13], [1.24, 0.41, -2.08]]}, {"site": "O4", "mean": -1.75, "tensor": [[-1.53, -0.1, -0.46], [0.07, -1.2, -0.29], [-0.19, -0.51, -2.51]]}]}, "structure": {"cell": {"a": 7.381, "b": 3.837, "c": 9.429}, "sites": [["Rb", "2a", 0, 0.0619, 0], ["Sb", "2a", 0, 0.3762, 0.4045], ["B", "4b", 0.1698, 0.5181, 0.6858], ["O", "2a", 0, 0.5459, 0.7502], ["O", "2a", 0, 0.8769, 0.4064], ["O", "4b", 0.1852, 0.356, 0.2561], ["O", "4b", 0.1928, 0.3862, 0.5527]], "relaxed_in": "r²SCAN", "starting_structure": "a calculated one from the Materials Cloud three-dimensional crystals database, as copied in the data set Massive Atomic Diversity"}, "ground_state": {"method": "r²SCAN", "program": "dft", "energy_above_hull_meV_per_atom": 25, "magnetic_order": "none"}, "notes_on_the_results": {"notes": ["The structure's stability wasn't tested in HSE06. In r²SCAN a vibration at Γ is imaginary, at 58i cm⁻¹.", "The remaining notes are on the crystal's structure and ground state.", "The crystal lies 25 meV per atom above another structure of this formula, a measured one (COD 7224085) in space group Cc."]}, "run_times": {"this_property": ["HSE06 single point (20 atoms, 8 k-points): 17 s on 16 vCPUs (Intel Xeon).", "HSE06 DFPT permittivity and Born charges with their ground state (20 atoms, 8 k-points, further k-points of its own for the field's response): 39 s on 16 vCPUs (AMD EPYC).", "Together these used 15 vCPU-minutes."]}}